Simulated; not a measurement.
{"formula": "CdO", "space_group": "Fm-3m", "property": "the electronic and static permittivities, Born charges and optical vibrations at Γ", "method": {"name": "the dielectric response, starting from the crystal as relaxed in r²SCAN", "program": "our DFT code", "as_run": ["Our DFT code calculated the response to a field and the vibrations at Γ by perturbation theory in r²SCAN, for the relaxed crystal. The k-mesh may be coarse for the vibrations. It wasn't refined further, since a small error in their forces would change the static permittivity by under 4%."], "in_general": "Perturbation theory gives the electronic permittivity and, except in most magnets, the Born charges. Where it can't take the ground state's functional, another stands in. Harmonic vibrations give the ions' part. Against measurements, r²SCAN's electronic permittivity was typically 5% off (HSE06's 2%), at worst 31% high or 66% low, and the top frequency 3%. Across 120 crystals, r²SCAN's static permittivity was typically 4% off below 20, and 21% above. Our DFT code gives the electrons' response and force constants. A repeat uses VASP. Our own scripts take slopes where runs give only forces or Berry phases, impose symmetry and sum rules, find the modes, and apply Gonze and Lee's formulas.", "caveats": ["In our tests r²SCAN's ε∞ was 7% above measurement in GaAs, but 29% in Cu₂O, whose band edge has d states."]}, "notes": ["Our DFT code calculated the response to a field and the vibrations at Γ by perturbation theory in r²SCAN, for the relaxed crystal. The k-mesh may be coarse for the vibrations. It wasn't refined further, since a small error in their forces would change the static permittivity by under 4%."], "caution": "Some of these results are doubtful; see the notes after them.", "structure": {"cell": {"a": 4.706}, "sites": [["Cd", "4a", 0, 0, 0], ["O", "4b", 0.5, 0.5, 0.5]], "relaxed_in": "r²SCAN", "starting_structure": "a measured one from the Crystallography Open Database"}, "values": {"electronic_permittivity": null, "static_permittivity": null, "refractive_index": null, "birefringence": null, "lowest_optical_vibration_at_Γ_in_cm⁻¹": null, "highest_vibration_at_Γ_without_the_longitudinal_shift_in_cm⁻¹": null, "highest_vibration_at_Γ_with_the_longitudinal_shift_in_cm⁻¹": null}, "notes_on_the_results": {"notes": ["This tool's values are printed only as calculated, and are too unsure to count as results. In r²SCAN the gap is only 0.10 eV, which is under the limit that we set for relying on the response to a field.", "Electronic permittivity ε∞, with the ions held: 5.84. Well below the gap and above the vibrations, the mean gives a refractive index of 2.417. In r²SCAN, whose gaps are usually too narrow, the least direct gap is only 1.45 eV, so the index and the figures that follow from it may be too large. In our tests r²SCAN's ε∞ was 7% above measurement in GaAs, but 29% in Cu₂O, whose band edge has d states.", "Born charges in e, as means over directions: Cd +2.44, O −2.44.", "Static permittivity, with the ions free and the cell held: 17.4. The ions' part comes from the vibration at 264 cm⁻¹, whose kinetic energy is 88% O and 12% Cd.", "Optical vibrations at Γ, without the longitudinal shift, in cm⁻¹: 264* (×3). Those marked * are infrared-active. With the field that a long polar wave brings, the highest frequency in any direction is 455 cm⁻¹."], "on_the_method": {"caveats": ["This tool's values are printed only as calculated, and are too unsure to count as results.", "In r²SCAN, whose gaps are usually too narrow, the least direct gap is only 1.45 eV, so the index and the figures that follow from it may be too large."]}}, "run_times": {"this_calculation": ["Our DFT code, r²SCAN DFPT Γ-point phonons, permittivity and Born charges with their ground state (2 atoms, 10×10×10 k-mesh, 12×12×12 non-uniform k-mesh for the field's response in a reduced basis): 52 s on 4 vCPUs (Intel Xeon)."]}}